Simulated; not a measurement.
{"material": "amorphous La₀.₇Sc₀.₃O₁.₅ on InGaAs₂", "family": "amorphous insulators on silicon, germanium and other cubic channels", "design": {"channel": "InGaAs2", "host": "La", "guest": "Sc", "share": 0.3, "nitrogen": 0}, "what": "one cell of amorphous La₀.₇Sc₀.₃O₁.₅", "formula": "La28Sc12O60", "method": "Quenched from the melt with the learned potential PET-MAD, which also gave the vibrations, and relaxed with its cell in r²SCAN (our DFT code). The gap with vibrations is from one snapshot, so its difference from the gap at rest is noisy. A gap is at Γ. It passes over one filled level for every 20 anions, and up to as many empty ones that are spread over fewer than ten atoms. The optical permittivity is from r²SCAN in VASP.", "check_against_measurements": {"summary": "This method failed its check, against internal photoemission from one group on 12 channels and photoemission from seven groups on silicon. Between channels, a change in the insulator's conduction edge over the channel's valence edge was 0.68 eV off (root mean square), where 0.5 was allowed and predicting no change gives 0.70. A change of insulator was 0.69 eV off for electrons, against 0.64, and 0.87 for holes, against 0.92. Without silica, both were about twice as far off as predicting no change. Against internal photoemission, the conduction edges of insulators other than silica lay 0.5 eV too low on silicon, on average, and 0.5 eV too high on germanium. Barriers for holes were 0.7 eV too high on average, and Al₂O₃'s and HfO₂'s on silicon 0.9 to 2.3 eV too high. Nine of the alloy channels weren't compared, SiGe among them. The channel's gap, which the barrier for electrons subtracts, is unchecked, as are the density, the permittivity and the bonds.", "properties": {}}, "caveats": ["By our own rule, a cell is partly crystallised if its cations' strongest Bragg peak is over half a perfect crystal's. Glassy ones have 0.15 to 0.4 of it, and some lie between.", "The hybrid's gaps of these glasses can miss those of real films by about 2 eV either way. Silica's is 9.9 eV against a measured 8.9 (Afanas'ev and Stesmans, 2000)."], "quench_ps": 14.1, "partly_crystallised": false, "density_g_cm3": 5.548, "optical_permittivity_zz": 4.181, "gap_ev": {"r2scan": 4.028, "hse06": 5.042, "dielectric_dependent_pbe0": 5.686, "dielectric_dependent_pbe0_with_vibrations": 5.494}, "cations": {"La": {"anions_around": 6.429, "median_bond_angstrom": 2.465}, "Sc": {"anions_around": 5.417, "median_bond_angstrom": 2.093}}, "largest_force_left_ev_angstrom": 0.037, "structure_from_learned_potential": {"lattice_angstrom": [[11.721, 0.0, 0.0], [0.0, 11.721, 0.0], [0.0, 0.0, 11.721]], "sites_fractional": [["La", 0.4241, 0.6284, 0.6984], ["O", 0.0741, 0.2213, 0.2183], ["O", 0.1795, 0.9699, 0.7383], ["Sc", 0.3536, 0.9471, 0.2533], ["La", 0.9636, 0.7729, 0.4385], ["La", 0.389, 0.2769, 0.8835], ["Sc", 0.5615, 0.3462, 0.6561], ["La", 0.2728, 0.2836, 0.1887], ["O", 0.3644, 0.3116, 0.3949], ["O", 0.4098, 0.9362, 0.4145], ["O", 0.825, 0.4468, 0.44], ["La", 0.9363, 0.6323, 0.7379], ["O", 0.4174, 0.2536, 0.6556], ["Sc", 0.9048, 0.1429, 0.1447], ["O", 0.0471, 0.5024, 0.6272], ["La", 0.0553, 0.2133, 0.9012], ["La", 0.4402, 0.5048, 0.3812], ["O", 0.8418, 0.2366, 0.2826], ["La", 0.2008, 0.4868, 0.9505], ["Sc", 0.8826, 0.4318, 0.0035], ["O", 0.2279, 0.1234, 0.5374], ["O", 0.3176, 0.5241, 0.5505], ["Sc", 0.7058, 0.2436, 0.9293], ["O", 0.2208, 0.2761, 0.9973], ["Sc", 0.9605, 0.6895, 0.036], ["La", 0.2373, 0.3368, 0.5704], ["O", 0.9844, 0.795, 0.9051], ["O", 0.668, 0.7685, 0.8058], ["La", 0.0668, 0.1179, 0.4005], ["La", 0.6807, 0.3182, 0.3678], ["La", 0.7737, 0.9003, 0.9265], ["O", 0.9483, 0.0111, 0.2638], ["Sc", 0.8483, 0.8797, 0.1961], ["O", 0.5865, 0.4308, 0.2346], ["La", 0.4531, 0.1312, 0.4758], ["La", 0.5681, 0.0636, 0.121], ["O", 0.8659, 0.2543, 0.0121], ["La", 0.1114, 0.9477, 0.138], ["O", 0.0023, 0.7832, 0.1945], ["O", 0.3911, 0.7715, 0.865], ["La", 0.1991, 0.6605, 0.2323], ["O", 0.3915, 0.6644, 0.2771], ["O", 0.776, 0.8443, 0.3406], ["O", 0.555, 0.2488, 0.0169], ["O", 0.5011, 0.4584, 0.7853], ["Sc", 0.5473, 0.4206, 0.0722], ["La", 0.7696, 0.0484, 0.3915], ["O", 0.3816, 0.086, 0.8602], ["O", 0.1759, 0.4621, 0.2322], ["O", 0.6622, 0.947, 0.5435], ["O", 0.0335, 0.9381, 0.4992], ["O", 0.771, 0.0193, 0.1232], ["La", 0.4591, 0.7579, 0.066], ["O", 0.0044, 0.0586, 0.0231], ["O", 0.2226, 0.5933, 0.7819], ["La", 0.1873, 0.7844, 0.8305], ["La", 0.9924, 0.3951, 0.2968], ["O", 0.295, 0.7516, 0.6288], ["O", 0.8268, 0.7088, 0.5688], ["O", 0.5163, 0.8825, 0.2151], ["O", 0.8612, 0.5867, 0.9238], ["O", 0.4076, 0.0019, 0.6368], ["O", 0.9048, 0.5197, 0.1499], ["O", 0.5672, 0.9064, 0.9897], ["O", 0.8859, 0.1297, 0.5259], ["O", 0.6453, 0.6267, 0.3672], ["La", 0.9155, 0.3522, 0.6073], ["O", 0.0638, 0.7522, 0.653], ["La", 0.2465, 0.9047, 0.5237], ["La", 0.7217, 0.6008, 0.193], ["O", 0.9271, 0.1852, 0.7441], ["La", 0.6699, 0.5646, 0.855], ["O", 0.7083, 0.4166, 0.9855], ["La", 0.4919, 0.9353, 0.8081], ["O", 0.6867, 0.0768, 0.8739], ["O", 0.6801, 0.2884, 0.768], ["O", 0.2816, 0.8409, 0.1281], ["La", 0.5673, 0.8111, 0.3984], ["O", 0.5806, 0.4522, 0.5205], ["O", 0.6044, 0.1268, 0.3207], ["Sc", 0.173, 0.6245, 0.5894], ["O", 0.5824, 0.5966, 0.0474], ["O", 0.0243, 0.4112, 0.9123], ["O", 0.6318, 0.2193, 0.5415], ["O", 0.5873, 0.6999, 0.5852], ["Sc", 0.7115, 0.5699, 0.5252], ["O", 0.8219, 0.9263, 0.7272], ["O", 0.7802, 0.5089, 0.6822], ["La", 0.7343, 0.1139, 0.6804], ["O", 0.0591, 0.3132, 0.4683], ["O", 0.3738, 0.0999, 0.1872], ["La", 0.9943, 0.0011, 0.6783], ["O", 0.1355, 0.6818, 0.4262], ["O", 0.1326, 0.6477, 0.0304], ["O", 0.1928, 0.9684, 0.318], ["Sc", 0.7127, 0.8134, 0.6437], ["O", 0.2079, 0.2534, 0.7576], ["O", 0.3819, 0.4242, 0.0485], ["Sc", 0.2883, 0.1024, 0.7092], ["O", 0.7979, 0.7606, 0.0841]]}, "structure_after_r2scan": {"lattice_angstrom": [[11.929, -0.061, 0.013], [-0.061, 11.772, 0.208], [0.013, 0.208, 11.489]], "sites_fractional": [["La", 0.4255, 0.6207, 0.7067], ["O", 0.0769, 0.2113, 0.2205], ["O", 0.1933, 0.9624, 0.7482], ["Sc", 0.3494, 0.9403, 0.262], ["La", 0.9701, 0.787, 0.4515], ["La", 0.3837, 0.2793, 0.8861], ["Sc", 0.5609, 0.3392, 0.6563], ["La", 0.2714, 0.2812, 0.196], ["O", 0.3617, 0.3197, 0.3878], ["O", 0.4063, 0.9249, 0.424], ["O", 0.8288, 0.4566, 0.4296], ["La", 0.956, 0.6102, 0.7395], ["O", 0.4097, 0.2582, 0.6616], ["Sc", 0.8999, 0.1435, 0.1364], ["O", 0.0667, 0.4967, 0.6186], ["La", 0.0483, 0.2217, 0.8897], ["La", 0.4511, 0.5046, 0.3769], ["O", 0.8397, 0.2524, 0.253], ["La", 0.1935, 0.4801, 0.9724], ["Sc", 0.879, 0.4367, 0.9967], ["O", 0.233, 0.1271, 0.5347], ["O", 0.326, 0.5265, 0.549], ["Sc", 0.7042, 0.2476, 0.9234], ["O", 0.2112, 0.2745, 0.9981], ["Sc", 0.96, 0.6998, 0.0294], ["La", 0.2363, 0.3412, 0.5689], ["O", 0.9863, 0.8046, 0.8904], ["O", 0.6533, 0.7712, 0.8104], ["La", 0.0638, 0.1174, 0.4149], ["La", 0.6921, 0.3124, 0.3762], ["La", 0.7516, 0.9008, 0.9331], ["O", 0.9479, 0.0137, 0.2674], ["Sc", 0.857, 0.88, 0.1963], ["O", 0.5922, 0.4267, 0.236], ["La", 0.4471, 0.1323, 0.4698], ["La", 0.5611, 0.0668, 0.1216], ["O", 0.8654, 0.2571, 0.9969], ["La", 0.1168, 0.9692, 0.1419], ["O", 0.0095, 0.795, 0.1828], ["O", 0.3933, 0.7654, 0.874], ["La", 0.1906, 0.6658, 0.2276], ["O", 0.3819, 0.65, 0.2588], ["O", 0.786, 0.84, 0.3435], ["O", 0.5542, 0.2512, 0.0128], ["O", 0.5085, 0.4498, 0.7913], ["Sc", 0.5477, 0.4199, 0.0707], ["La", 0.7684, 0.0443, 0.3824], ["O", 0.3828, 0.0884, 0.8658], ["O", 0.1638, 0.4628, 0.1995], ["O", 0.6652, 0.9399, 0.5398], ["O", 0.0068, 0.9557, 0.5296], ["O", 0.7676, 0.0202, 0.1321], ["La", 0.4575, 0.7516, 0.0759], ["O", 0.999, 0.0591, 0.0132], ["O", 0.2343, 0.5821, 0.793], ["La", 0.1998, 0.7687, 0.8425], ["La", 0.9911, 0.3889, 0.2841], ["O", 0.3034, 0.7473, 0.6311], ["O", 0.8345, 0.7115, 0.5774], ["O", 0.5081, 0.8818, 0.222], ["O", 0.8578, 0.5959, 0.9187], ["O", 0.4077, 0.0089, 0.6381], ["O", 0.9082, 0.5235, 0.142], ["O", 0.5622, 0.9077, 0.9961], ["O", 0.8432, 0.1866, 0.4963], ["O", 0.6404, 0.6308, 0.3634], ["La", 0.9178, 0.3497, 0.5991], ["O", 0.0749, 0.7496, 0.6508], ["La", 0.245, 0.9076, 0.5381], ["La", 0.7247, 0.5957, 0.1919], ["O", 0.9384, 0.1609, 0.7267], ["La", 0.6726, 0.5677, 0.8463], ["O", 0.7087, 0.4195, 0.9835], ["La", 0.4854, 0.9362, 0.8093], ["O", 0.681, 0.0824, 0.8764], ["O", 0.6956, 0.2904, 0.7558], ["O", 0.2754, 0.8438, 0.1319], ["La", 0.5702, 0.8127, 0.4058], ["O", 0.5942, 0.4478, 0.5212], ["O", 0.6063, 0.1233, 0.3169], ["Sc", 0.1836, 0.6243, 0.5819], ["O", 0.5836, 0.5961, 0.0462], ["O", 0.0167, 0.4233, 0.8962], ["O", 0.6101, 0.2119, 0.5456], ["O", 0.5976, 0.6887, 0.5919], ["Sc", 0.7195, 0.5701, 0.524], ["O", 0.8076, 0.9283, 0.7342], ["O", 0.7948, 0.5072, 0.6806], ["La", 0.7423, 0.114, 0.6746], ["O", 0.0622, 0.3123, 0.4632], ["O", 0.371, 0.0983, 0.2024], ["La", 0.998, 0.9577, 0.7331], ["O", 0.1361, 0.6873, 0.4227], ["O", 0.1272, 0.6566, 0.0183], ["O", 0.1878, 0.9638, 0.3331], ["Sc", 0.7158, 0.8097, 0.6482], ["O", 0.2028, 0.2491, 0.7557], ["O", 0.382, 0.4148, 0.0555], ["Sc", 0.2885, 0.1061, 0.713], ["O", 0.8022, 0.7622, 0.0863]]}, "run_times": ["r²SCAN and HSE06 on the channel's crystal in our DFT code (8 atoms): 279 s on 16 vCPUs (AMD EPYC).", "melt, quench and vibrations of the glass with PET-MAD, 6 runs (100 atoms): 1,691 to 1,967 s each on 4 vCPUs (AMD EPYC).", "r²SCAN relaxation of the glass in our DFT code, 6 runs (100 atoms): 163 to 811 s each on 16 vCPUs (AMD EPYC, Intel Xeon).", "levels of the glass in our DFT code, once with HSE06 and twice with dielectric-dependent PBE0, 6 runs (100 atoms): 260 to 1,423 s each on 16 vCPUs (AMD EPYC, Intel Xeon).", "melt and quench of the insulator on the channel with PET-MAD, 10 runs (225 atoms): 645 to 1,132 s each on 16 vCPUs (AMD EPYC, Intel Xeon).", "r²SCAN relaxation of the stack in our DFT code, 10 runs (225 atoms): 244 to 1,208 s each on 16 vCPUs (AMD EPYC, Intel Xeon)."]}